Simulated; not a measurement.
{"formula": "LiMnPu2O8", "space_group": "Cmmm", "property": "Bader charges", "method": {"name": "r²SCAN+U (U = 1.7 eV on Mn and 1 eV on Pu), with Bader's analysis of the density", "program": "our DFT code", "known_error": "In our tests on over 100 crystals, our DFT code's and VASP's mean charges of an element differed by 0.01 e in the median, and by about 0.3 e at most, in perchlorates, where our DFT code's match a calculation with all the electrons."}, "notes": ["Sites are numbered by element in the order of the structure's list, and are given only where an element's atoms differ by 0.05 e or more.", "A Bader charge is not an oxidation state: in a salt it's usually smaller, and in an alloy it also counts how the atoms share the space.", "Our own script averages the atoms' charges, and gives any maximum of the density on a bond between two like atoms of a non-metal or metalloid to those atoms.", "The values leave out spin–orbit coupling.", "The remaining notes are on the crystal's structure and ground state.", "In our tests on oxides, the gap in r²SCAN with a U missed measured ones by 0.5 eV on average, and was about as often too wide as too narrow.", "r²SCAN+U can choose the wrong magnetic order, or give one to a crystal that really has none."], "caution": "The crystal's structure or ground state is in some doubt; see the notes after the results.", "structure": {"cell": {"a": 6.447, "b": 6.437, "c": 6.945}, "sites": [["Li", "2a", 0, 0, 0], ["Mn", "2d", 0, 0, 0.5], ["Pu", "4l", 0, 0.5, 0.2459], ["O", "4i", 0, 0.3051, 0], ["O", "4j", 0, 0.2893, 0.5], ["O", "8o", 0.2058, 0, 0.2612]], "relaxed_in": "r²SCAN+U (U = 1.7 eV on Mn and 1 eV on Pu)", "starting_structure": "a calculated one from the Alexandria database"}, "values": {"mean_charges_e": {"Li": 0.92, "Mn": 1.9, "Pu": 2.7, "O": -1.03}, "charges_of_unlike_sites_e": {"O1": -1.05, "O2": -1.11, "O3": -0.98}, "mean_basin_volumes_Å3": {"Li": 3.2, "Mn": 8.1, "Pu": 14.1, "O": 13.1}}, "ground_state": {"method": "r²SCAN+U", "program": "our DFT code", "energy_above_hull_meV_per_atom": 200, "magnetic_order": "ferromagnetic", "kind_of_order_is_decided_in_this_method": false}, "notes_on_the_results": {"notes": ["The remaining notes are on the crystal's structure and ground state.", "The ground state's moments on plutonium are the spins alone, without the orbital moments that spin–orbit coupling brings. The real moments on plutonium, and their order, may be quite different, or they may vanish.", "A distortion to a lower symmetry strains the crystal by up to 0.9% and shifts atoms by up to 0.08 Å, which is averaged out in the structure that is given."]}, "run_times": {"this_property": ["Our DFT code, r²SCAN+U single point with Bader charges (24 atoms, 128 k-points, spin-polarised): 73 s on 16 vCPUs (Intel Xeon)."]}}